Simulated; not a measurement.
{"property": "XPS core-level shifts at a defect", "host": "β-Si₃N₄", "formula": "Si3N4", "space_group": "P6_3/m", "defect": "P on a site of N", "symbol": "P_N(0)", "charge": 0, "series": ["Core-level shifts of P in β-Si₃N₄", "Core-level shifts of the host's atoms around a guest on a site of N in β-Si₃N₄"], "method": "Every value is calculated by DFT, and not measured, in the plane-wave PAW program VASP 6.6.1. The cell has 168 sites, on a lattice from r²SCAN in our DFT code, with one mean-value k-point, a cutoff of 410 eV and the PAW files N, P_GW and Si_GW. The start is the lowest state of this charge in an earlier search of many sites, shapes and spins, in r²SCAN and HSE06. Its relaxation is in the meta-GGA r²SCAN, as a closed shell. That state's bonds, charges and core levels are used to choose at most three atoms, within 5.5 Å of the defect. On that structure, r²SCAN, the screened hybrid HSE06 and the GGA PBEsol give each one's binding energy as the difference of two total energies (ΔSCF), without and with a whole core hole. Its electron leaves the cell, the valence electrons relax, and the atoms and the other core electrons are held. The hole has no spin, and there is no spin–orbit coupling. Such an energy holds a constant of the PAW file, so only its shift is given, from a reference in the same supercell. Our own code aligns each cell with the perfect one by its far atoms' core levels, and takes out the potential of a charged defect's images, as Kumagai and Oba's point charges (Phys. Rev. B 89, 195205) in the crystal's calculated static permittivity. Bader charges are from critic2, with the smooth valence density summed in the whole density's basins, so they can differ from all-electron ones. The warm-ups start from neutral atoms' density, which in a charged cell draws a harmless warning from VASP's mixer (BRMIX).", "definitions": "A positive shift is to a higher binding energy. It's that between two peaks of one sample, with one Fermi level, in the limit of few defects. A defect that moves the Fermi level also moves all the peaks together, which isn't counted. A charged defect's own potential is counted, with no screening by free carriers or by a nearby defect of the other sign. The initial-state part is from the Kohn–Sham core level in the ground state, and the screening part is the rest, which is negative where the electrons screen the hole better than at the reference. The final state is the one that an SCF with a closed shell reached, and there are no satellites, widths or intensities. Few atoms lie beside a dilute defect, so a shift doesn't show that its peak could be seen. A small v is a vacancy.", "lab_check": "This method missed its lab check, whose mark was a mean miss of 25%. On 36 shifts of a host's atom with one or two known bonds changed, r²SCAN's mean miss was 0.63 eV, or 56% of the measured shifts' mean size (59% in HSE06 and 52% in PBEsol). Of the 34 that were measured at 0.3 eV or more, it gave 33 the right sign and 1 almost no shift, but it gave the smaller shift of Si–H in silicon the wrong sign. All are lines of O, C, Si, Ge or As, so no metal's line was checked, and none was measured at a lone defect in a bulk crystal. They are of the same bond at a surface, at an interface or in a film, where its strain, screening and charge differ. Our shift was too large in 13 of the 14 where our defect was charged (mostly O–H), and too small in 15 of the 22 where it was neutral. On 6 shifts between two forms of a guest, mostly in heavily doped or implanted samples, r²SCAN's mean miss was 2.55 eV (89%), with every sign right. Most of that miss is from two shifts in SiO₂ between forms of opposite charge, which it made about 2.5 times too large.", "known_error": "In our tests in r²SCAN, a cell about twice as large moved 35 shifts at 16 charged defects by a mean 0.02 eV (1.5% of their mean size) and at most 0.08, and 12 shifts at 6 neutral ones by a mean 0.04 eV (6%) and at most 0.15, at a deep defect in silicon. A cutoff of 600 eV with harder PAW files for the light elements moved 20 shifts by a mean 0.01 eV (0.7%). Like atoms' core levels in the perfect cells differ by up to 0.04 eV, and mostly by under 0.01, so a shift of under 0.1 eV means little. Searching 47 defects again, with three times the random moves, found a state that was over 0.1 eV lower at 5 of their 154 stable charges (3%), all in oxides.", "notes": ["In our tests on a few gas molecules, the frozen core of this PAW file for P made P 2p shifts about 8% larger than all-electron ΔSCF's in PySCF.", "In our tests on a few gas molecules, the frozen core of this PAW file for Si made Si 2p shifts about 10% larger than all-electron ΔSCF's in PySCF with bonds to F or Cl, and about 20% with bonds to O."], "lines": [{"line": "P 2p", "atom": "P1", "which": "the defect's own P", "neighbours_in_r²SCAN": "3 Si at 2.09 to 2.10 Å", "Bader_charge_in_r²SCAN_e": -1.89, "against": "the line of P_Si(+1) in the same crystal", "shift_eV": {"r²SCAN": -6.37, "HSE06": -6.45, "PBEsol": -5.91}, "agreement_between_methods": "The three methods agree on the sign. They span 0.54 eV, or 9% of their mean size.", "parts_in_r²SCAN_eV": {"initial_state": -5.98, "screening": -0.39}, "alignment_and_images_included_in_r²SCAN_eV": -0.34, "reference_sites_in_r²SCAN": [{"neighbours": "4 N at 1.65 to 1.66 Å", "Bader_charge_e": 3.45}]}, {"line": "Si 2p", "atom": "Si3", "which": "the Si whose bonds the defect changes most, or one of several such, which is on or near a site of its own, 2.1 Å from the nearest part of the defect", "neighbours_in_r²SCAN": "3 N at 1.72 to 1.74 Å and 1 P at 2.10 Å", "Bader_charge_in_r²SCAN_e": 2.91, "against": "the line of Si in the perfect crystal", "shift_eV": {"r²SCAN": -0.7, "HSE06": -0.67, "PBEsol": -0.65}, "agreement_between_methods": "The three methods agree on the sign. They span 0.05 eV, or 7% of their mean size.", "parts_in_r²SCAN_eV": {"initial_state": -0.41, "screening": -0.29}, "alignment_and_images_included_in_r²SCAN_eV": 0.08, "reference_sites_in_r²SCAN": [{"neighbours": "4 N at 1.73 to 1.74 Å", "Bader_charge_e": 3.08}]}, {"line": "N 1s", "atom": "N19", "which": "of the N at and around the defect, the one with the largest initial-state shift, which is on or near a site of its own, 4.8 Å from the nearest part of the defect", "neighbours_in_r²SCAN": "3 Si at 1.75 Å", "Bader_charge_in_r²SCAN_e": -2.31, "against": "the line of N on the same kind of site in the perfect crystal", "shift_eV": {"r²SCAN": 0.18, "HSE06": 0.19, "PBEsol": 0.19}, "shift_from_the_mean_line_of_all_its_sites_eV": {"r²SCAN": 0.28, "HSE06": 0.3, "PBEsol": 0.28}, "agreement_between_methods": "The three methods agree on the sign. They span 0.01 eV, or 5% of their mean size.", "parts_in_r²SCAN_eV": {"initial_state": 0.27, "screening": -0.09}, "alignment_and_images_included_in_r²SCAN_eV": 0.08, "reference_sites_in_r²SCAN": [{"is_this_atom's": true, "share": 0.75, "neighbours": "3 Si at 1.73 to 1.74 Å", "Bader_charge_e": -2.31, "shift_from_the_mean_eV": 0.1}, {"share": 0.25, "neighbours": "3 Si at 1.73 Å", "Bader_charge_e": -2.31, "shift_from_the_mean_eV": -0.3}]}], "structure_in_r²SCAN": {"shape": "One P lies 0.74 Å from a 3-fold site of N, with 3 Si at 2.09 to 2.10 Å. The site of N that holds P is of kind 1 of 2, which has 3 Si at 1.73 to 1.74 Å in the perfect crystal.", "largest_force_eV_per_Å": 0.02, "triplet_above_the_closed_shell_at_this_structure_and_k_point_eV": 4.65, "nearest_and_most_shifted_atoms": {"columns": "atom, x, y and z (Å from the defect's middle), Bader charge (e), and initial-state shift (eV; N 1s, P 2p and Si 2p) from its own site in the perfect crystal, or for one of the defect's own atoms from its reference", "rows": ["P1 0.000 0.000 0.000 -1.89 -5.98", "Si2 2.023 0.508 -0.002 +2.95 -0.20", "Si3 -0.631 -1.210 -1.601 +2.91 -0.41", "Si4 -0.632 -1.211 1.600 +2.92 -0.41", "N5 1.872 1.363 1.523 -2.30 -0.05", "N6 1.873 1.362 -1.527 -2.30 -0.05", "N7 -2.265 -0.609 1.517 -2.31 -0.21", "N8 -2.264 -0.609 -1.519 -2.31 -0.22", "Si9 -2.980 -0.091 -0.001 +3.08 +0.14", "N10 0.259 -0.659 2.984 -2.31 +0.06", "N11 0.261 -0.659 -2.984 -2.31 +0.06", "N12 3.186 -0.723 -0.007 -2.33 +0.10", "N13 -0.758 -2.924 1.480 -2.31 +0.13", "N14 -0.759 -2.924 -1.481 -2.31 +0.13", "Si15 1.695 0.342 2.918 +3.08 +0.10", "Si16 1.698 0.342 -2.922 +3.08 +0.10", "Si17 -3.019 -0.057 2.947 +3.09 -0.16", "Si18 -3.019 -0.057 -2.949 +3.09 -0.16", "N19 4.450 1.687 -0.004 -2.31 +0.27"]}, "references": {"P_Si(+1)": "One P lies on a 4-fold site of Si, with 4 N at 1.65 to 1.66 Å."}, "primitive_cell_Å": ["0.0000 0.0000 -2.9061", "3.8027 -6.5865 0.0000", "-7.6055 0.0000 0.0000"], "supercell_matrix": [[0, 2, 1], [0, 1, -1], [-4, -1, 0]], "nearest_image_Å": 13.2}, "run_times": ["r²SCAN relaxation in VASP, with core levels and a triplet's single point, 2 runs (168 atoms): 644 to 785 s each on 16 vCPUs (AMD EPYC).", "r²SCAN relaxation of the perfect cell in VASP, with core levels and Bader charges (168 atoms): 447 s on 16 vCPUs (AMD EPYC).", "r²SCAN single point in VASP, and its Bader charges in critic2, 3 runs (168 atoms): 189 to 265 s each on 16 vCPUs (AMD EPYC).", "r²SCAN single points without a core hole and with each, in VASP, from a semilocal warm-up, 4 runs (168 atoms): 357 to 740 s each on 16 vCPUs (AMD EPYC, Intel Xeon).", "HSE06 single point without a core hole, in VASP, from a semilocal warm-up, 3 runs (168 atoms): 534 to 1,400 s each on 16 vCPUs (AMD EPYC, Intel Xeon).", "HSE06 single point with a core hole, in VASP, from a semilocal warm-up, 7 runs (168 atoms): 755 to 1,403 s each on 16 vCPUs (AMD EPYC, Intel Xeon).", "PBEsol single points without a core hole and with each, in VASP, from a semilocal warm-up, 4 runs (168 atoms): 148 to 309 s each on 16 vCPUs (Intel Xeon).", "PBEsol single point without a core hole, in VASP, from a semilocal warm-up (168 atoms): 168 s on 16 vCPUs (AMD EPYC)."]}